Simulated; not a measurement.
{"formula": "HgCdTe2", "space_group": "Pmn2_1", "property": "point defect", "of": {"defect": "In on Cd's site"}, "method": {"name": "r²SCAN+rVV10 supercell at one k-point, searched from several starting structures in PBEsol, corrected for its size, and set against HSE06's band edges", "program": "VASP 6.6.1, with our DFT code for the band edges and the permittivity, and pydefect 0.10.1 for the correction"}, "notes": ["Charges from +1 to −1 were calculated, in a supercell of 48 atoms whose images lie 11.0 Å apart. There, at one mean-value k-point, away from Γ, VASP relaxed twelve defect structures with PBEsol, and then, with r²SCAN+rVV10, the best at each charge that the defect held. A relaxation stops, often at its first step in the second functional, once it is predicted to gain under 4 meV more in the first or 8 meV in the second, and that gain is counted. One that runs out of steps may have up to 50 meV left. The size correction (after Kumagai and Oba) uses a static permittivity of 13.5 to 14.5 by axis, from our DFT code's perturbation theory with r²SCAN. That functional gives this crystal a direct gap of only 0.34 eV, so the permittivity is a rough one, from a coarse k-mesh that avoids the points of high symmetry.", "The remaining notes are on the crystal's structure and ground state.", "The ground state's two gaps alone don't show whether spin–orbit coupling has inverted the bands.", "With spin–orbit coupling a gap in r²SCAN+rVV10 is usually too narrow, unless the bands are inverted, so it needn't be nearer the real one than the gap without."], "caution": "Some of these results are doubtful; see the notes after them.", "values": {"host_band_gap_eV": 0.72, "stable_charges": [1, 0], "transition_levels": [{"charges": "+1/0", "above_valence_band_eV": 0.71, "below_conduction_band_eV": 0.0, "kind": "shallow donor"}], "formation_energy_with_fermi_level_at_valence_band_top_eV": {"+1": -0.43, "0": 0.28}, "formation_energy_with_fermi_level_in_mid_gap_eV": -0.07, "growth_for_these_energies": {"favours_the_defect": "most", "chemical_potentials_from_elements_at_0_K_eV": {"In": -0.71, "Cd": -0.71}, "in_equilibrium_with": ["the phases into which the crystal would decompose, in its place", "elemental Hg", "solid CdTe from the Materials Project", "solid HgTe from the Materials Project", "solid Hg₅In₂Te₈ from the Materials Project"]}}, "structure": {"cell": {"a": 4.604, "b": 7.965, "c": 7.568}, "sites": [["Hg", "2a", 0, 0.0829, 0], ["Cd", "2a", 0, 0.4177, 0.4997], ["Te", "2a", 0, 0.0841, 0.3739], ["Te", "2a", 0, 0.4173, 0.8729]], "relaxed_in": "r²SCAN+rVV10", "starting_structure": "a calculated one from the Alexandria database"}, "ground_state": {"method": "r²SCAN+rVV10", "program": "our DFT code", "energy_above_hull_meV_per_atom": 9, "magnetic_order": "none"}, "notes_on_the_results": {"notes": ["Aligned by the mean electrostatic potential, HSE06's valence-band top lies 0.21 eV below r²SCAN+rVV10's, and its conduction-band bottom 0.21 eV above r²SCAN+rVV10's, whose gap is 0.30 eV with the supercell's settings. These values leave out spin–orbit coupling, which narrows the ground state's gap by 0.23 eV. Unless it is said below, a deep level stays put while those edges move, so its depth changes by that edge's shift.", "The level (+1/0) is shallow: no deeper state of its electron was found by a search that began in PBEsol, and a hydrogen-like model with a calculated band mass of 0.065 free-electron masses binds it by under 0.01 eV.", "At a charge of +1, it has 4 Te at 2.83 Å, where Cd had 4 Te at 2.82 Å.", "These energies put the crystal 9 meV per atom above its competing phases of other formulas, which is within the functional's error, so it is taken as level with them, which narrows the chemical potentials' range or fixes them.", "With the Fermi level at the valence-band top, the formation energy is 2.01 eV at a charge of −1. By these runs that charge is never stable, and in a larger cell the defect may not keep it.", "With the Fermi level less than 0.43 eV above the valence-band top its energy is below zero, so it would form until it had pushed the Fermi level back.", "With so narrow a gap in r²SCAN the bands are far from parabolic, so the band mass is rough, and so is a shallow level's depth. Only the nearest neighbours are listed, so longer bonds may be left out.", "Another form of this crystal is 5 meV per atom lower, so this one may be unstable to a distortion that this supercell can't hold.", "The remaining notes are on the crystal's structure and ground state.", "In r²SCAN+rVV10, a gap as narrow as this crystal's is often half the real one, or less."], "on_the_method": {"known_error": "Twenty donors' levels were 0.15 eV from measured ones on average, but the seven deeper than 0.1 eV were 0.4 off and the worst 1.4; formation energies were 0.5 eV off for Schottky and Frenkel pairs, nearly all in halides, and a like calculation of neutral oxygen vacancies was 0.8 eV off."}}, "run_times": {"this_property": ["Our DFT code, r²SCAN single point, 2 runs (8 atoms): 10 s (45 k-points) and 20 s (144 k-points) on 4 vCPUs.", "Our DFT code, r²SCAN single point with band energies (8 atoms, 90 k-points, bands at 111 k-points): 14 s on 16 vCPUs (AMD EPYC).", "Our DFT code, r²SCAN single point with band energies, 2 runs (8 atoms, 90 k-points, bands at 4 k-points): 15 to 18 s each on 4 vCPUs (AMD EPYC).", "Our DFT code, HSE06 single point (8 atoms, 54 k-points): 1.8 min on 16 vCPUs (AMD EPYC).", "Our DFT code, r²SCAN single point with band energies (8 atoms, 72 k-points, bands at 4 k-points): 15 s on 4 vCPUs (AMD EPYC).", "Our DFT code, r²SCAN DFPT permittivity and Born charges with their ground state (8 atoms, 45 k-points): 3.0 min on 16 vCPUs (AMD EPYC).", "Our DFT code, r²SCAN DFPT Γ-point phonons with their ground state (8 atoms, 45 k-points): 15 min on 16 vCPUs (AMD EPYC).", "pydefect, finite-size charge corrections, 12 runs: 1 to 2 s each on 4 vCPUs, summing to 21 s.", "Its runs, timed or not, include those on the perfect crystal, and any on an element, but not those behind its hull of competing phases."]}}